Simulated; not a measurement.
{"formula": "KGa3", "space_group": "I-4m2", "property": "second-order optical susceptibility", "method": {"name": "r²SCAN perturbation theory to third order, for the electrons at low frequency with the ions held", "program": "The DFT code, with our own scripts for the figures over directions", "known_error": "The error of these figures isn't known, since our tests against measurement counted no such run."}, "notes": ["The response has local fields but no excitons, and keeps r²SCAN's own gap, which is about 0.7 eV on its k-mesh, though a mesh can miss the band edges."], "caution": "Some of these results are doubtful; see the notes after them.", "structure": {"cell": {"a": 6.232, "c": 14.716}, "sites": [["K", "2a", 0, 0, 0], ["K", "4f", 0, 0.5, 0.1264], ["Ga", "2b", 0, 0, 0.5], ["Ga", "8i", 0.2058, 0, 0.2219], ["Ga", "8i", 0.3061, 0, 0.3923]], "relaxed_in": "r²SCAN", "starting_structure": "a measured one from the Crystallography Open Database"}, "values": {"powder_d_pm_per_V": null, "largest_d_with_pump_and_harmonic_polarised_alike_pm_per_V": null}, "ground_state": {"method": "r²SCAN", "program": "dft", "energy_above_hull_meV_per_atom": 0, "magnetic_order": "none"}, "notes_on_the_results": {"notes": ["This run failed a check, so its figures are only in these notes, as calculated, and aren't given as values. In r²SCAN the least direct gap is only 0.53 eV, under our limit of 0.7 eV, below which a response of third order depends strongly on the gap, and may not be converged.", "d = χ⁽²⁾/2 in pm/V, with x, y and z along a, b and c: d₃₁ = +360, and symmetry gives the rest.", "Kurtz and Perry's root mean square over orientations, as for a powder, is 304 pm/V. With the pump and its harmonic polarised alike, d reaches 416 pm/V, at θ = 55° from z and φ = 0° from x.", "The electrons' refractive index at low frequency is 5.329 for light polarised across c and 4.549 along it. Miller's ratio, the powder's d over the cube of the mean susceptibility of 24.8, is 0.020 pm/V. The run bounds its own numerical error at 0.16 pm/V in an entry of d.", "The remaining notes are on the crystal's structure and ground state.", "In r²SCAN, a gap as narrow as this crystal's is often half the real one, or less."]}, "run_times": {"this_property": ["r²SCAN DFPT Raman tensors and χ⁽²⁾ with their ground state (12 atoms, 4×4×4 k-mesh, 7×7×7 k-mesh for the density and further k-points of its own for the field's response): 79 min on 16 vCPUs (Intel Xeon)."]}}